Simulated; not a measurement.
{"series": "Responses to fields and strains: AlN with n Sc on cation sites, in a cell of 48 formula units, as a film at +3% strain", "what_changes": "the number n", "about": "These values are gathered from the members' own records, and the series may have further members that aren't given here. A pair of members is compared in the methods that have both. The methods disagree on it if two put it in opposite orders, each by more than any stated margin, and it's otherwise too close to tell if one is within that margin. Signs are counted likewise. A percentage is null where the mean size is within the margin. Agreement between methods doesn't show that they're right.", "quantities": [{"quantity": "the wurtzite phase's static permittivity along c", "methods_and_checks": ["DFT, for one domain at 0 K, from structures that the learned potential PET-MAD proposed. Each functional has its own relaxations. Against measurements, the static permittivity of stress-free cells in r²SCAN+rVV10 had errors of −35 to +15% (9 values) in AlN and its alloys."], "members": [{"member": "n = 0 (Al48N48)", "r²SCAN+rVV10": 9.77, "r²SCAN": 9.76, "PBEsol": 10.56, "LDA": 10.27}, {"member": "n = 4 (Al44Sc4N48)", "r²SCAN+rVV10": 11.01, "r²SCAN": 10.99, "PBEsol": 11.94, "LDA": 11.67}, {"member": "n = 8 (Al40Sc8N48)", "r²SCAN+rVV10": 12.54, "r²SCAN": 12.5, "PBEsol": 13.67, "LDA": 13.43}, {"member": "n = 12 (Al36Sc12N48)", "r²SCAN+rVV10": 14.26, "r²SCAN": 14.21, "PBEsol": 15.72, "LDA": 15.54}, {"member": "n = 16 (Al32Sc16N48)", "r²SCAN+rVV10": 16.32, "r²SCAN": 16.09, "PBEsol": 18.51, "LDA": 18.62}, {"member": "n = 20 (Al28Sc20N48)", "r²SCAN+rVV10": 20.09, "r²SCAN": 19.53, "PBEsol": 27.32}, {"member": "n = 24 (Al24Sc24N48)", "note": "No value in r²SCAN+rVV10. It had 2 of its 24 columns turn over."}], "agreement": {"margin": 0.05, "all methods": {"on_each_member's_sign": {"agree": 6, "disagree": 0}, "on_each_pair's_order": {"agree": 15, "disagree": 0}}, "r²SCAN against r²SCAN+rVV10": {"on_each_member's_sign": {"agree": 6, "disagree": 0}, "on_each_pair's_order": {"agree": 15, "disagree": 0}, "mean_difference": -0.152, "mean_absolute_difference_as_percent_of_the_mean_size": 1.1, "mean_absolute_difference_in_changes_between_members_as_percent_of_their_mean_size": 4.9}, "PBEsol against r²SCAN+rVV10": {"on_each_member's_sign": {"agree": 6, "disagree": 0}, "on_each_pair's_order": {"agree": 15, "disagree": 0}, "mean_difference": 2.29, "mean_absolute_difference_as_percent_of_the_mean_size": 16.3, "mean_absolute_difference_in_changes_between_members_as_percent_of_their_mean_size": 52.4}, "LDA against r²SCAN+rVV10": {"on_each_member's_sign": {"agree": 5, "disagree": 0}, "on_each_pair's_order": {"agree": 10, "disagree": 0}, "mean_difference": 1.13, "mean_absolute_difference_as_percent_of_the_mean_size": 8.8, "mean_absolute_difference_in_changes_between_members_as_percent_of_their_mean_size": 25.8}}}, {"quantity": "the wurtzite phase's e33, in C/m²", "methods_and_checks": ["DFT, for one domain at 0 K, from structures that the learned potential PET-MAD proposed. Each functional has its own relaxations. Against measurements, the constants e of stress-free cells in r²SCAN+rVV10 had errors of −13 to +24% (14 values) in AlN and its alloys."], "members": [{"member": "n = 0 (Al48N48)", "r²SCAN+rVV10": 2.13, "r²SCAN": 2.08, "PBEsol": 2.25, "LDA": 2.32}, {"member": "n = 4 (Al44Sc4N48)", "r²SCAN+rVV10": 2.49, "r²SCAN": 2.42, "PBEsol": 2.66, "LDA": 2.75}, {"member": "n = 8 (Al40Sc8N48)", "r²SCAN+rVV10": 2.87, "r²SCAN": 2.78, "PBEsol": 3.09, "LDA": 3.22}, {"member": "n = 12 (Al36Sc12N48)", "r²SCAN+rVV10": 3.21, "r²SCAN": 3.11, "PBEsol": 3.52, "LDA": 3.68}, {"member": "n = 16 (Al32Sc16N48)", "r²SCAN+rVV10": 3.72, "r²SCAN": 3.57, "PBEsol": 4.19, "LDA": 4.47}, {"member": "n = 20 (Al28Sc20N48)", "r²SCAN+rVV10": 4.45, "r²SCAN": 4.22, "PBEsol": 6.19}, {"member": "n = 24 (Al24Sc24N48)", "note": "No value in r²SCAN+rVV10. It had 2 of its 24 columns turn over."}], "agreement": {"margin": 0.015, "all methods": {"on_each_member's_sign": {"agree": 6, "disagree": 0}, "on_each_pair's_order": {"agree": 15, "disagree": 0}}, "r²SCAN against r²SCAN+rVV10": {"on_each_member's_sign": {"agree": 6, "disagree": 0}, "on_each_pair's_order": {"agree": 15, "disagree": 0}, "mean_difference": -0.115, "mean_absolute_difference_as_percent_of_the_mean_size": 3.7, "mean_absolute_difference_in_changes_between_members_as_percent_of_their_mean_size": 7.4}, "PBEsol against r²SCAN+rVV10": {"on_each_member's_sign": {"agree": 6, "disagree": 0}, "on_each_pair's_order": {"agree": 15, "disagree": 0}, "mean_difference": 0.505, "mean_absolute_difference_as_percent_of_the_mean_size": 16.1, "mean_absolute_difference_in_changes_between_members_as_percent_of_their_mean_size": 58.2}, "LDA against r²SCAN+rVV10": {"on_each_member's_sign": {"agree": 5, "disagree": 0}, "on_each_pair's_order": {"agree": 10, "disagree": 0}, "mean_difference": 0.404, "mean_absolute_difference_as_percent_of_the_mean_size": 14.0, "mean_absolute_difference_in_changes_between_members_as_percent_of_their_mean_size": 34.1}}}, {"quantity": "the wurtzite phase's d33 with its plane clamped, in pm/V", "methods_and_checks": ["DFT, for one domain at 0 K, from structures that the learned potential PET-MAD proposed. Each functional has its own relaxations. Against measurements, the constants d of stress-free cells in r²SCAN+rVV10 had errors of −22 to +28% (9 values) in AlN and its alloys."], "members": [{"member": "n = 0 (Al48N48)", "r²SCAN+rVV10": 7.27, "r²SCAN": 7.08, "PBEsol": 8.55, "LDA": 8.44}, {"member": "n = 4 (Al44Sc4N48)", "r²SCAN+rVV10": 10.17, "r²SCAN": 9.79, "PBEsol": 12.29, "LDA": 12.3}, {"member": "n = 8 (Al40Sc8N48)", "r²SCAN+rVV10": 14.02, "r²SCAN": 13.36, "PBEsol": 17.45, "LDA": 17.72}, {"member": "n = 12 (Al36Sc12N48)", "r²SCAN+rVV10": 18.36, "r²SCAN": 17.44, "PBEsol": 24.11, "LDA": 24.9}, {"member": "n = 16 (Al32Sc16N48)", "r²SCAN+rVV10": 26.72, "r²SCAN": 24.74, "PBEsol": 38.61, "LDA": 42.5}, {"member": "n = 20 (Al28Sc20N48)", "note": "Its own record lists a doubt. The wurtzite phase's softest strain has a modulus of 106 GPa in r²SCAN+rVV10, 113 GPa in r²SCAN and 40 GPa in PBEsol, so the constants d that involve it are uncertain.", "r²SCAN+rVV10": 42.07, "r²SCAN": 37.5, "PBEsol": 154.36}, {"member": "n = 24 (Al24Sc24N48)", "note": "No value in r²SCAN+rVV10. It had 2 of its 24 columns turn over."}], "agreement": {"margin": 0.05, "all methods": {"on_each_member's_sign": {"agree": 6, "disagree": 0}, "on_each_pair's_order": {"agree": 15, "disagree": 0}}, "r²SCAN against r²SCAN+rVV10": {"on_each_member's_sign": {"agree": 6, "disagree": 0}, "on_each_pair's_order": {"agree": 15, "disagree": 0}, "mean_difference": -1.45, "mean_absolute_difference_as_percent_of_the_mean_size": 7.3, "mean_absolute_difference_in_changes_between_members_as_percent_of_their_mean_size": 11.8}, "PBEsol against r²SCAN+rVV10": {"on_each_member's_sign": {"agree": 6, "disagree": 0}, "on_each_pair's_order": {"agree": 15, "disagree": 0}, "mean_difference": 22.8, "mean_absolute_difference_as_percent_of_the_mean_size": 115.3, "mean_absolute_difference_in_changes_between_members_as_percent_of_their_mean_size": 257.3}, "LDA against r²SCAN+rVV10": {"on_each_member's_sign": {"agree": 5, "disagree": 0}, "on_each_pair's_order": {"agree": 10, "disagree": 0}, "mean_difference": 5.86, "mean_absolute_difference_as_percent_of_the_mean_size": 38.3, "mean_absolute_difference_in_changes_between_members_as_percent_of_their_mean_size": 71.4}}}, {"quantity": "the wurtzite phase's thickness coupling kt², in %", "methods_and_checks": ["DFT, for one domain at 0 K, from structures that the learned potential PET-MAD proposed. Each functional has its own relaxations. Against measurements, the coupling of stress-free cells in r²SCAN+rVV10 had errors of −4 to +94% (7 values) in AlN and its alloys."], "members": [{"member": "n = 0 (Al48N48)", "r²SCAN+rVV10": 15.2, "r²SCAN": 14.6, "PBEsol": 17.1, "LDA": 17.7}, {"member": "n = 4 (Al44Sc4N48)", "r²SCAN+rVV10": 20.6, "r²SCAN": 19.6, "PBEsol": 23.6, "LDA": 24.7}, {"member": "n = 8 (Al40Sc8N48)", "r²SCAN+rVV10": 26.6, "r²SCAN": 25.1, "PBEsol": 30.8, "LDA": 32.4}, {"member": "n = 12 (Al36Sc12N48)", "r²SCAN+rVV10": 31.8, "r²SCAN": 30.1, "PBEsol": 37.9, "LDA": 40.0}, {"member": "n = 16 (Al32Sc16N48)", "r²SCAN+rVV10": 40.8, "r²SCAN": 38.2, "PBEsol": 49.7, "LDA": 53.5}, {"member": "n = 20 (Al28Sc20N48)", "r²SCAN+rVV10": 51.3, "r²SCAN": 47.8, "PBEsol": 79.8}, {"member": "n = 24 (Al24Sc24N48)", "note": "No value in r²SCAN+rVV10. It had 2 of its 24 columns turn over."}], "agreement": {"margin": 0.15, "all methods": {"on_each_member's_sign": {"agree": 6, "disagree": 0}, "on_each_pair's_order": {"agree": 15, "disagree": 0}}, "r²SCAN against r²SCAN+rVV10": {"on_each_member's_sign": {"agree": 6, "disagree": 0}, "on_each_pair's_order": {"agree": 15, "disagree": 0}, "mean_difference": -1.82, "mean_absolute_difference_as_percent_of_the_mean_size": 5.9, "mean_absolute_difference_in_changes_between_members_as_percent_of_their_mean_size": 7.9}, "PBEsol against r²SCAN+rVV10": {"on_each_member's_sign": {"agree": 6, "disagree": 0}, "on_each_pair's_order": {"agree": 15, "disagree": 0}, "mean_difference": 8.77, "mean_absolute_difference_as_percent_of_the_mean_size": 28.2, "mean_absolute_difference_in_changes_between_members_as_percent_of_their_mean_size": 62.0}, "LDA against r²SCAN+rVV10": {"on_each_member's_sign": {"agree": 5, "disagree": 0}, "on_each_pair's_order": {"agree": 10, "disagree": 0}, "mean_difference": 6.66, "mean_absolute_difference_as_percent_of_the_mean_size": 24.7, "mean_absolute_difference_in_changes_between_members_as_percent_of_their_mean_size": 39.3}}}, {"quantity": "the wurtzite phase's C33, in GPa", "methods_and_checks": ["DFT, for one domain at 0 K, from structures that the learned potential PET-MAD proposed. Each functional has its own relaxations. Against measurements, the stiffness of stress-free cells in r²SCAN+rVV10 had errors of −16 to +14% (19 values) in AlN and its alloys."], "members": [{"member": "n = 0 (Al48N48)", "r²SCAN+rVV10": 293.0, "r²SCAN": 294.0, "PBEsol": 264.0, "LDA": 275.0}, {"member": "n = 4 (Al44Sc4N48)", "r²SCAN+rVV10": 245.0, "r²SCAN": 247.0, "PBEsol": 216.0, "LDA": 224.0}, {"member": "n = 8 (Al40Sc8N48)", "r²SCAN+rVV10": 205.0, "r²SCAN": 208.0, "PBEsol": 177.0, "LDA": 182.0}, {"member": "n = 12 (Al36Sc12N48)", "r²SCAN+rVV10": 175.0, "r²SCAN": 178.0, "PBEsol": 146.0, "LDA": 148.0}, {"member": "n = 16 (Al32Sc16N48)", "r²SCAN+rVV10": 139.0, "r²SCAN": 144.0, "PBEsol": 109.0, "LDA": 105.0}, {"member": "n = 20 (Al28Sc20N48)", "r²SCAN+rVV10": 106.0, "r²SCAN": 113.0, "PBEsol": 40.0}, {"member": "n = 24 (Al24Sc24N48)", "note": "No value in r²SCAN+rVV10. It had 2 of its 24 columns turn over."}], "agreement": {"margin": 1.5, "all methods": {"on_each_member's_sign": {"agree": 6, "disagree": 0}, "on_each_pair's_order": {"agree": 15, "disagree": 0}}, "r²SCAN against r²SCAN+rVV10": {"on_each_member's_sign": {"agree": 6, "disagree": 0}, "on_each_pair's_order": {"agree": 15, "disagree": 0}, "mean_difference": 3.5, "mean_absolute_difference_as_percent_of_the_mean_size": 1.8, "mean_absolute_difference_in_changes_between_members_as_percent_of_their_mean_size": 3.0}, "PBEsol against r²SCAN+rVV10": {"on_each_member's_sign": {"agree": 6, "disagree": 0}, "on_each_pair's_order": {"agree": 15, "disagree": 0}, "mean_difference": -35.2, "mean_absolute_difference_as_percent_of_the_mean_size": 18.1, "mean_absolute_difference_in_changes_between_members_as_percent_of_their_mean_size": 15.0}, "LDA against r²SCAN+rVV10": {"on_each_member's_sign": {"agree": 5, "disagree": 0}, "on_each_pair's_order": {"agree": 10, "disagree": 0}, "mean_difference": -24.6, "mean_absolute_difference_as_percent_of_the_mean_size": 11.6, "mean_absolute_difference_in_changes_between_members_as_percent_of_their_mean_size": 10.1}}}]}